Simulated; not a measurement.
{"material": "amorphous Si₆₄B₁₈H₁₃C₅ at 2.414 g/cm³", "nominal_atomic_percent": {"B": 18.0, "C": 5.0, "H": 13.0, "Si": 64.0}, "how_its_cells_were_made": "Learned potentials (NEPs) cooled 6 melts of about 110 atoms (starting temperature 2300 to 2500 K) at 5 to 89 K/ps, at the stated density. Of several coolings of each, the amorphous one of lowest energy was annealed by the learned potential PET-MAD. The amorphous ones were 6 from NEP89. VASP, in r²SCAN+rVV10 without spin, then relaxed each glass's atoms at 0 K. Springs hindered gas molecules from forming while it was hot. The density is an input. So fast a quench leaves far more dangling bonds than a real film has, and the composition may really crystallise or unmix.", "remarks": ["Some of these results are doubtful; see the notes after them."], "cells": 6, "density": {"method": "It's an input.", "g_per_cm3": 2.41}, "pressure": {"method": "The static pressure at that density, in r²SCAN+rVV10 by our DFT code.", "known_error": "It was within 1.5 GPa of VASP's in 19 films. It depends on the quench, and isn't a prediction of a deposited film's stress.", "gpa": 3.1}, "thermal_conductivity": {"method": "Calculated by the harmonic theory of Allen and Feldman, in r²SCAN+rVV10 without spin, by our plane-wave PAW DFT code. That relaxed each cell's atoms again at its volume, to 0.003 eV/Å, and found its force constants by perturbation theory, at 500 eV and the k-point (¼, ¼, ¼). They were interpolated to 4×4×4 wavevectors. The long-ranged forces of the Born charges are left out in every cell, where the filled and empty levels at that k-point, which may be a defect's, lie within 0.5 eV, and the levels there are smeared by 0.05 eV. A mode's diffusivity sums its couplings to the others by the heat flux, and we gave that sum's delta function a Gaussian's standard deviation of 1.2 to 1.3 meV, which is four spacings of the lower half of the modes. The modes have Bose–Einstein statistics, and the structure is frozen at every temperature. Anharmonicity, the long free paths of sound waves, any electrons' heat and a film's interfaces are left out.", "known_error": "It failed its check, and can read far too low. For 17 films of silicon nitride, silicon and carbon at room temperature, it gave a median 0.7 of the measured value, and 0.4 to 1.0 for eight in ten. It told them apart no better than one constant does. Hydrogenated silicon came out at a third of the measured value, and a bulk diamond-like carbon at under a tenth. Three carbon films read 0.8 to 1.5 at room temperature, and 0.4 to 0.9 at 100 K.", "numerical_tests": "In tests on ten networks' cells, more k-points moved the value at 300 K by 1% or less, and the Born charges' forces by up to 3%. Twice the atoms raised silicon's by 11%. VASP's force constants, with our own sum, agreed within about 1% in one cell.", "cautions": ["Some of these results are doubtful; see the notes after them."], "at_300_k_w_per_m_k": 0.717, "its_standard_error_over_the_cells": 0.01, "by_cell_at_300_k_w_per_m_k": {"1": 0.748, "2": 0.747, "3": 0.654, "4": 0.729, "5": 0.724, "6": 0.702}, "thermal_diffusivity_at_300_k_mm2_per_s": 0.365, "by_temperature_w_per_m_k": {"100 K": 0.416, "150 K": 0.554, "200 K": 0.636, "250 K": 0.686, "300 K": 0.717, "400 K": 0.753, "500 K": 0.771, "600 K": 0.782}, "notes_on_the_results": {"cautions": ["In every cell, halving or doubling the Gaussian changes the value at 100 K by 11 to 16%."]}}, "minimum_thermal_conductivity": {"method": "Cahill and Pohl's formula, for comparison, with the speeds of sound from Voigt's averages of VASP's r²SCAN+rVV10 elastic constants. For those a learned potential proposed how the ions follow a strain.", "known_error": "For 17 films, the value at 300 K was a median 0.75 of the measured one, and 0.55 to 1.5 for eight in ten. It told them apart no better than one constant does.", "longitudinal_and_transverse_speeds_km_per_s": [8.14, 4.51], "at_300_k_w_per_m_k": 1.3, "at_high_temperature_w_per_m_k": 1.6}, "thermodynamics": {"method": "Our harmonic sums over the same r²SCAN+rVV10 modes of our DFT code, at constant volume.", "known_error": "They weren't checked against measurements. They leave out anharmonicity, expansion, the glass transition and the configurational entropy.", "heat_capacity_j_per_g_k": {"100 K": 0.297, "150 K": 0.476, "200 K": 0.62, "250 K": 0.731, "300 K": 0.815, "400 K": 0.928, "500 K": 0.998, "600 K": 1.04}, "vibrational_entropy_at_300_k_j_per_k_and_mole_of_atoms": 16.0, "zero_point_energy_mev_per_atom": 95.2}, "vibrations": {"method": "Our sums over the same harmonic r²SCAN+rVV10 modes and Allen–Feldman diffusivities of our DFT code, with the cells pooled. A participation ratio is 1 where all atoms share a mode's energy equally.", "known_error": "They weren't checked against measurements. In four cells of various glasses, VASP's wavenumbers agreed within about 5 cm⁻¹ (root mean square). So small a cell describes the lowest band poorly, and overstates a localised mode's participation ratio.", "columns": ["per cent of the modes", "their mean diffusivity in mm²/s", "per cent of the conductivity at 300 K", "their mean participation ratio at Γ"], "by_wavenumber_per_cm": {"0 to 200": [22.5, 0.658, 58.3, 0.4], "200 to 400": [25.8, 0.368, 32.7, 0.38], "400 to 600": [26.3, 0.116, 8.5, 0.25], "600 to 800": [11.6, 0.023, 0.5, 0.07], "800 to 1000": [6.5, 0.01, 0.1, 0.04], "1000 to 1200": [2.1, 0.002, 0.0, 0.03], "1200 to 1400": [0.7, 0.0, 0.0, 0.02], "1400 to 1600": [0.2, 0.0, 0.0, 0.02], "1600 to 1800": [0.1, 0.0, 0.0, 0.01], "1800 to 2000": [0.7, 0.001, 0.0, 0.01], "2000 to 2200": [0.7, 0.0, 0.0, 0.01], "2200 to 2400": [0.6, 0.001, 0.0, 0.01], "2400 to 2600": [1.7, 0.0, 0.0, 0.01], "2600 to 2800": [0.1, 0.0, 0.0, 0.01], "2800 to 3000": [0.3, 0.001, 0.0, 0.02], "3000 to 3200": [0.3, 0.001, 0.0, 0.02]}}, "notes_on_the_results": {"remarks": ["The cells together hold free molecules, which a real film might lose: 1 CH4."]}, "run_times": ["r²SCAN+rVV10 relaxation, perturbation theory and Allen–Feldman sums in our DFT code, 6 runs (108 to 111 atoms): 579 to 777 s each on 16 vCPUs (AMD EPYC)."]}